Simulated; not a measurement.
{"formula": "CuAgAuAl", "space_group": "F-43m", "property": "plasma frequency and Fermi velocity", "method": {"name": "r²SCAN", "program": "The DFT code and BoltzTraP2 26.3.1", "known_error": "In our tests on 28 metals, its plasma frequencies missed the measured ones by 13% in the median and were mostly too high, most of all in the magnets Fe and FeSn, at 1.7 and 2.6 times the measured."}, "notes": ["BoltzTraP2 interpolated the bands from 120 irreducible k-points. The sums over the Fermi surface are at 300 K, without spin–orbit coupling. The plasma frequency is Drude's, unscreened. All electrons are taken to have one mean free path λ, which isn't calculated. Correlations that make electrons heavier are left out."], "structure": {"cell": {"a": 6.221}, "sites": [["Cu", "4a", 0, 0, 0], ["Ag", "4c", 0.25, 0.25, 0.25], ["Au", "4d", 0.75, 0.75, 0.75], ["Al", "4b", 0.5, 0.5, 0.5]], "relaxed_in": "r²SCAN", "starting_structure": "a calculated one from the Alexandria database"}, "values": {"plasma_frequency_eV": 8.85, "rms_fermi_velocity_1e5_m_per_s": 13.5, "resistivity_times_mean_free_path_1e-16_ohm_m2": 8.47}, "ground_state": {"method": "r²SCAN", "program": "dft", "energy_above_hull_meV_per_atom": 61, "magnetic_order": "none"}, "notes_on_the_results": {"notes": ["On their own k-mesh, these sums have 0.25 states per eV and atom at the Fermi level."]}, "run_times": {"this_property": ["r²SCAN single point with band energies, 3 runs (4 atoms, 9×9×9 k-mesh): from 9 s (bands at 56 k-points) to 15 s (bands at 320 k-points) on 4 vCPUs (AMD EPYC), summing to 34 s.", "BoltzTraP2, band interpolation and Boltzmann transport, 2 runs (4 atoms, 3 bands): 11 s (56 irreducible k-points) and 14 s (120 irreducible k-points) on 4 vCPUs (Intel Xeon).", "Together these used 3.9 vCPU-minutes."]}}